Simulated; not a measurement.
{"formula": "AgNiCo4S8", "space_group": "F-43m", "property": "orbital make-up of the electronic states", "method": {"name": "r²SCAN, with Löwdin's projections of the states", "program": "our DFT code", "known_error": "In our tests on 61 crystals, our DFT code and VASP agreed within 0.05 eV on a centre and 1 point on a share nine times in ten, but another choice of orbitals often changes a share by 10 to 60% of itself, and typically moves a centre by 0.1 eV, or by 0.3 for an early metal's d and 0.7 for a metal's p."}, "notes": ["Our DFT code projects the states on free atoms' orbitals, made orthogonal by Löwdin's method, and our own script averages over energy, so counts and shares are approximate.", "A shell's centre is the mean energy of the middle 80% of its filled states, over all its element's atoms, and its marks are the means around their 10% and 90% points. Its count includes its share of the bonds, so a formally empty shell has one too.", "Energies are from the Fermi level, and states are counted down to −12 eV, or −17 for S 3p. A shell may have gaps between its marks, so its centre is a mean and needn't be a level. Weight in a distant band can pull a mark far out, and the centre too.", "Densities of states are of both spins, and are converged to about 5%, except beside narrow peaks and in dips. Those at the Fermi level are averaged over about 0.1 eV, so beside a steep edge they take in its tail.", "The rest of the states lies in shells that aren't named, such as most elements' outer s, or in no orbital, as between the atoms. Most metals' empty p shells aren't projected on, so their neighbours' counts and shares take in part of that weight.", "The remaining notes are on the crystal's structure and ground state.", "Without a U, r²SCAN can turn an insulating sulfide or selenide with moments into a metal, as r²SCAN did GaV₄S₈ in our tests, though most such metals had no gap in HSE06 either.", "r²SCAN can give a metal moments that are too large, or that the real one lacks, and can choose the wrong order."], "values": {"filled_shells": {"Ag 4d": {"electrons_per_atom": 9.6, "centre_eV": -4.54, "lower_mark_eV": -6.2, "upper_mark_eV": -2.4}, "Ni 3d": {"electrons_per_atom": 8.6, "centre_eV": -2.35, "lower_mark_eV": -4.4, "upper_mark_eV": -0.8}, "Co 3d": {"electrons_per_atom": 7.7, "centre_eV": -1.93, "lower_mark_eV": -4.5, "upper_mark_eV": -0.7}, "S 3p": {"electrons_per_atom": 4.5, "centre_eV": -4.08, "lower_mark_eV": -6.5, "upper_mark_eV": -1.2}}, "states_at_the_fermi_level_per_eV_per_atom": 0.35, "mean_states_per_eV_per_atom_in_ranges_from_the_fermi_level": {"−1.5 to 0 eV": 1.14, "−0.3 to 0 eV": 0.42, "0 to 0.3 eV": 0.44, "0 to 1.5 eV": 0.31}, "shares_at_the_fermi_level_percent": {"S 3p": 41, "Co 3d": 26, "Ni 3d": 25, "Ag 4d": 2, "the rest": 5}, "states_at_the_fermi_level_per_eV_per_atom_of_its_element": {"Ag 4d": 0.11, "Ni 3d": 1.23, "Co 3d": 0.32, "S 3p": 0.25}}, "structure": {"cell": {"a": 9.554}, "sites": [["Ag", "4a", 0, 0, 0], ["Ni", "4c", 0.25, 0.25, 0.25], ["Co", "16e", 0.6261, 0.6261, 0.6261], ["S", "16e", 0.3856, 0.3856, 0.3856], ["S", "16e", 0.8567, 0.8567, 0.8567]], "relaxed_in": "r²SCAN", "starting_structure": "a calculated one, made by putting other elements into a structure from the Materials Project or the Crystallography Open Database and relaxing it with the learned potential PET-OMat"}, "ground_state": {"method": "r²SCAN", "program": "our DFT code", "energy_above_hull_meV_per_atom": 29, "magnetic_order": "antiferromagnetic"}, "notes_on_the_results": {"notes": ["Within 1.5 eV of the Fermi level the density of states, per eV and atom and averaged over about 0.1 eV, is highest (2.92) at −1.30 eV. It stays above half of that from −1.43 to −1.12 eV. Unaveraged, it is under 0.002, as in a gap or a very light band, from about +0.67 to +0.97 eV."]}, "run_times": {"this_property": ["Our DFT code, r²SCAN single point with density of states (28 atoms, 6×6×6 k-mesh, 12×12×12 k-mesh for the density of states, spin-polarised): 10 min on 16 vCPUs (AMD EPYC)."]}}